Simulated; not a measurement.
{"formula": "BaPd4Bi2", "space_group": "I4/mcm", "property": "optical response and colour of a metal", "method": {"name": "r²SCAN", "program": "dft", "known_error": "In our tests on 21 metals, its reflectance near 633 nm missed the measured one by 4 percentage points in the median, but by 19 to 28 in copper, TiN and AuAl₂, and in an earlier test by 38 in VN."}, "notes": ["The spectrum is that of independent particles, without local fields or spin–orbit coupling. The free electrons' damping isn't calculated, but taken as 0.1 eV. The transitions between bands are smeared by 0.1 eV, and their lifetimes, which would smooth peaks and dips, are left out.", "A reflectance is a flat surface's at normal incidence, and the colour is that of its mirror reflection in daylight. They and ε are means over polarisations. The film is free-standing and has that mean ε, and the sunlight is AM1.5G. The sphere is far smaller than the wavelength, and a value for a range is a mean over photon energy.", "The lowest plasmon is taken as the first energy at which ε₁ rises through zero with an ε₂ under 2, or under 5 if that zero is sharp. The strongest peak of energy loss can lie far higher. Over 8 eV ε₁ often grazes zero, so the plasmon can be many eV wide, and another zero could have counted. Its energy hasn't been tested against measurement."], "values": {"unscreened_plasma_energy_of_free_electrons_eV": 4.25, "least_unscreened_plasma_energy_over_polarisations_eV": 3.69, "polarisation_of_plasmon_and_onset": "along c", "lowest_plasmon_eV": 10.13, "interband_onset_eV": null, "reflectance_percent": {"450 nm": 44, "550 nm": 41, "633 nm": 45, "650 nm": 47}, "permittivity_at_633_nm": {"ε1": 0.29, "ε2": 12}, "interband_ε2": {"0.5 eV": 38, "0.75 eV": 27, "1 eV": 15, "1.25 eV": 13, "1.5 eV": 13, "2 eV": 11, "3 eV": 11, "5 eV": 7.0}, "colour_CIELAB": {"L*": 71, "a*": 3, "b*": -1, "C*": 3}, "sunlight_absorbed_by_an_opaque_piece_percent": 47, "daylight_through_a_10_nm_film_percent": 36, "width_of_hyperbolic_range_eV": 0.0, "absorption_of_a_small_sphere_in_water_um2_per_um3": {"400 to 700 nm": 19, "700 to 1350 nm": 8.8}, "mean_interband_ε2_from_800_to_2500_nm": 20}, "structure": {"cell": {"a": 8.557, "c": 8.573}, "sites": [["Ba", "4a", 0, 0, 0.25], ["Pd", "16l", 0.1442, 0.6442, 0.1652], ["Bi", "8h", 0.3473, 0.8473, 0]], "relaxed_in": "r²SCAN", "starting_structure": "a calculated one from the Alexandria database"}, "ground_state": {"method": "r²SCAN", "program": "dft", "energy_above_hull_meV_per_atom": 13, "magnetic_order": "none"}, "notes_on_the_results": {"notes": ["The free electrons' plasma energy is 4.25 eV (3.7 across c and 5.2 along c). The plasmon is given for light polarised along c, where the crystal conducts best. That polarisation's ε₁ first rises through zero at 1.58 eV, but with an ε₂ of 10 that is too damped to count as a plasmon. The lowest zero that is sharp, or has little loss, is the plasmon at 10.13 eV.", "For light polarised along c, the ε₂ of the transitions between bands is already over 1 at 0.3 eV, the lowest energy that is looked at, so no onset is given. A clear window, in which it stays under 1 just above the plasmon, is looked for only where the plasmon lies under 5 eV.", "At 633 nm, by axis, ε is −1.3 + 11i across c and 3.5 + 12i along c. Depending on the polarisation, it reflects 47% across c and 42% along c, a contrast of 5 points.", "The absorption of a small sphere of it in water has no strong, clear peak between 0.5 and 5 eV, but rises to 64 μm² per μm³ by 5 eV. The sphere's plasmon needs ε₁ near −3.5 and a small ε₂.", "From 2.94 eV to 4.69 eV, ε₁ is negative for one polarisation and positive for another, and that is the widest of several such stretches. But to count as hyperbolic it has to be larger in size than ε₂ in both, and no such range is 0.05 eV wide. Within that stretch it comes nearest at 3.39 eV, where ε is 1.5 + 10i across c and −1.6 + 11i along c."]}, "run_times": {"this_property": ["r²SCAN single point with independent-particle optics (14 atoms, 192 k-points, 48-point k-mesh for the optics, 253 bands, k·p interpolation between the k-points): 2.4 min on 4 vCPUs (AMD EPYC)."]}}